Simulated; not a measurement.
{"formula": "Cd2OS", "space_group": "Cm", "property": "Bader charges", "method": {"name": "r²SCAN, with Bader's analysis of the density", "program": "our DFT code", "known_error": "In our tests on over 100 crystals, our DFT code's and VASP's mean charges of an element differed by 0.01 e in the median, and by about 0.3 e at most, in perchlorates, where our DFT code's match a calculation with all the electrons."}, "notes": ["Sites are numbered by element in the order of the structure's list, and are given only where an element's atoms differ by 0.05 e or more.", "A Bader charge is not an oxidation state: in a salt it's usually smaller, and in an alloy it also counts how the atoms share the space.", "Our own script averages the atoms' charges, and gives any maximum of the density on a bond between two like atoms of a non-metal or metalloid to those atoms.", "The remaining notes are on the crystal's structure and ground state.", "The gap of an oxide of Zn, Cd, In or tetravalent Sn in r²SCAN is often half the real one."], "caution": "The crystal's structure or ground state is in some doubt; see the notes after the results.", "structure": {"cell": {"a": 12.881, "b": 3.899, "c": 6.564, "beta": 102.65}, "sites": [["Cd", "2a", 0, 0, 0], ["Cd", "2a", 0.2127, 0, 0.697], ["Cd", "2a", 0.4479, 0, 0.4121], ["Cd", "2a", 0.7349, 0, 0.1439], ["O", "2a", 0.1714, 0, 0.003], ["O", "2a", 0.9079, 0, 0.2484], ["S", "2a", 0.4148, 0, 0.7768], ["S", "2a", 0.6493, 0, 0.4601]], "relaxed_in": "r²SCAN", "starting_structure": "a calculated one from the Alexandria database"}, "values": {"mean_charges_e": {"Cd": 1.07, "O": -1.2, "S": -0.95}, "charges_of_unlike_sites_e": {"Cd1": 1.08, "Cd2": 0.99, "Cd3": 1.08, "Cd4": 1.14}, "mean_basin_volumes_Å3": {"Cd": 18.7, "O": 15.1, "S": 28.0}}, "ground_state": {"method": "r²SCAN", "program": "our DFT code", "energy_above_hull_meV_per_atom": 82, "magnetic_order": "none"}, "notes_on_the_results": {"notes": ["The remaining notes are on the crystal's structure and ground state.", "Another structure of this formula, one from Alexandria in space group I-42d, lies 10 meV per atom below the crystal."]}, "run_times": {"this_property": ["Our DFT code, r²SCAN single point with Bader charges (8 atoms, 240 k-points): 19 s on 4 vCPUs (AMD EPYC)."]}}